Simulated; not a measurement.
{"material": "amorphous SiO₂/largely crystalline HfO₂ with an oxide layer of 75% Nb and 25% Sn", "family": "dipole layers between amorphous silica and largely crystalline hafnia", "design": {"dopant": "Nb", "codopant": "Sn", "share": 25}, "added_cations_1e14_per_cm2": {"Nb": 5.44, "Sn": 1.81}, "method": "Learned potentials made this structure. NEP89 quenched the two films, and PET-MAD relaxed them, and then, with every mass set to 25 u, melted the middle of the stack at 5000 K, held it at 3200 K for 4.5 ps, cooled it to 1400 K in 9 ps and then to 100 K, and relaxed it. r²SCAN at 500 eV (PAW, Γ point, dipole correction) then relaxed it for up to 12 steps, towards 0.12 eV/Å. Atoms tagged 0 stayed where the potentials put them, and those tagged 2 moved as one body. The undoped stacks' and crystalline oxides' values were calculated beforehand in the DFT code, with the same PAW files. A threshold shift is the vacuum step of a blank, which is the same stack with a layer of HfO₂, less this stack's.", "check_against_measurements": "This method missed its check: for six elements, differences between mean shifts were 0.32 V off, where 0.25 was allowed and predicting no change gives 0.44. That supports a large change's direction, and not its size. The other quantities are unchecked. No measured shift was compared for Nb. No measured shift was compared for Sn.", "limits": "There is no silicon channel, gate metal or fixed charge, and the layer was put at the interface by hand. The potentials have no explicit long-range electrostatics. PET-MAD's energies favour large dipoles more than r²SCAN's do, so it probably exaggerates differences between layers. The slab's free faces can set its gap. The melt's height is fixed by an assumed volume for each oxide, which the added thickness mostly repeats.", "note": "This is one small glass. Its step scatters from glass to glass by 0.6 to 1.2 V, depending on the layer, so only the mean of many is a prediction. A state's shares are as the DFT code divides it among the atoms, and another division would give other shares.", "zero_of_the_shifts": "The blank only adds HfO₂ to HfO₂, which should shift nothing, yet its vacuum step lies 0.26 ± 0.05 V from that of the stack with no layer, for an unknown cause. So the zero of these shifts is unsure by about that much, and those from the blank were mostly more negative than the measured ones. This layer's mean shift is negative from the blank and positive from the stack with no layer, so the calculation doesn't show which way it moves a threshold.", "threshold_shift_of_all_cells_V": {"mean": -0.261, "standard_error": 0.077, "cells": 123, "mean_from_the_stack_with_no_layer": 0.012}, "r2SCAN": {"vacuum_step_hafnia_less_silica_eV": -1.321, "slab_gap_eV": 3.478, "highest_filled_state_shares": {"O": 0.95, "Si": 0.0, "Hf": 0.05, "Nb": 0.0, "Sn": 0.0}, "lowest_empty_state_shares": {"O": 0.34, "Si": 0.0, "Hf": 0.03, "Nb": 0.61, "Sn": 0.02}, "threshold_shift_V": -0.287, "largest_force_left_eV_per_angstrom": 0.06, "dopants": {"Nb": {"effective_coordination_number": 4.49, "oxygen_bond_angstrom": 1.904, "share_of_its_oxygens_on_Si": 0.27, "share_of_its_oxygens_on_Hf": 0.46}, "Sn": {"effective_coordination_number": 4.92, "oxygen_bond_angstrom": 2.019, "share_of_its_oxygens_on_Si": 0.4, "share_of_its_oxygens_on_Hf": 0.3}}, "Si_O_Si_bridges": 43, "oxygens_on_one_Si": 11, "O_O_bonds": 0}, "structure_from_the_learned_potentials": {"cell_angstrom": [10.5, 10.5, 30.0], "elements": "O O O Si O Si O Si O O O Si Si O Si O Si O O Si O O O Si Si O O O Si Si O Si O Si O Si O Si O Si O O Si O Si O O O O Si O O O O O O O O O O Si O Si O Si O O O O O Si O Hf Hf O Hf O O O O O O Hf O Hf Hf O Hf O Hf O O O O O Hf Hf Hf O O Hf O Hf O O O O Hf Hf O O O Hf O O O Hf O O Hf O O O Hf O O O O O O Hf O Hf O O O Hf O O Hf O O Hf O O Nb O Sn Nb O O Sn Nb O O O O O Nb O O O O O O O O Nb Nb O O", "tags": "111010011010001111101001000000111001010101100100101101010011110010001110222112122122121111221112111212121121212122121122212221212111212212121221111111111111111111111111111", "positions_angstrom": [[2.543, 5.982, 10.156], [5.12, 4.15, 14.431], [4.506, 0.394, 10.028], [3.048, 6.274, 8.664], [5.797, 5.714, 9.959], [3.704, 4.766, 6.198], [3.866, 1.414, 7.709], [4.996, 4.02, 12.846], [1.539, 9.335, 15.304], [5.513, 8.206, 5.584], [8.745, 2.692, 13.54], [8.765, 9.824, 6.516], [5.03, 0.634, 8.526], [2.208, 0.648, 5.76], [3.32, 10.254, 10.948], [10.168, 7.568, 14.257], [5.613, 7.159, 9.211], [6.262, 8.384, 13.068], [8.435, 1.295, 10.061], [8.962, 6.721, 6.708], [7.599, 6.654, 11.605], [8.94, 5.704, 7.987], [10.147, 10.12, 5.672], [5.918, 4.687, 15.737], [7.987, 1.631, 8.503], [7.657, 6.452, 5.737], [0.04, 3.918, 9.144], [5.44, 9.821, 7.634], [5.764, 9.775, 6.027], [8.961, 4.293, 8.784], [3.877, 9.099, 11.873], [6.964, 8.166, 11.625], [1.021, 1.489, 9.393], [3.611, 1.467, 6.108], [2.461, 5.691, 5.595], [8.711, 3.879, 14.701], [8.666, 0.412, 7.706], [9.979, 1.935, 12.848], [1.766, 6.825, 7.842], [0.972, 10.358, 9.274], [6.324, 6.992, 7.781], [8.115, 4.448, 10.146], [2.47, 4.984, 11.388], [6.371, 1.542, 8.576], [6.106, 6.777, 6.176], [9.57, 0.471, 12.336], [8.414, 3.063, 7.854], [5.112, 5.533, 5.772], [2.221, 9.641, 9.967], [1.471, 6.856, 6.233], [6.098, 8.276, 10.246], [10.136, 9.813, 9.981], [4.819, 0.511, 5.432], [1.285, 5.451, 12.426], [8.879, 8.308, 7.112], [6.389, 4.294, 12.095], [3.632, 4.993, 7.819], [3.628, 3.132, 5.786], [1.787, 5.678, 15.334], [3.347, 7.168, 13.918], [8.999, 10.495, 10.894], [8.019, 9.331, 11.353], [1.202, 9.896, 6.178], [1.726, 8.403, 5.699], [7.002, 5.282, 10.969], [1.096, 9.805, 7.783], [4.09, 7.516, 8.862], [7.354, 10.024, 5.7], [8.372, 2.663, 15.901], [2.18, 3.53, 10.723], [0.786, 2.89, 10.176], [10.402, 6.494, 5.966], [4.173, 9.407, 24.134], [9.43, 9.402, 24.146], [5.32, 0.654, 24.568], [3.004, 9.269, 20.421], [1.773, 4.175, 20.976], [0.394, 2.402, 22.75], [1.623, 9.437, 18.818], [5.645, 5.906, 22.749], [5.316, 4.157, 24.563], [4.224, 9.023, 18.636], [4.169, 5.904, 24.134], [8.176, 2.403, 22.563], [2.808, 9.612, 16.97], [1.511, 0.654, 23.032], [6.996, 4.141, 20.852], [0.698, 7.312, 18.789], [9.193, 5.129, 13.574], [8.503, 6.05, 20.327], [0.397, 9.404, 22.751], [8.171, 5.906, 22.563], [4.326, 0.352, 20.402], [9.514, 4.346, 20.767], [4.311, 4.095, 20.561], [1.506, 7.653, 23.028], [5.828, 4.224, 19.05], [3.426, 2.272, 20.479], [7.069, 7.685, 20.909], [2.88, 0.659, 24.507], [0.768, 0.884, 18.965], [0.073, 7.649, 24.561], [3.148, 5.78, 20.425], [5.316, 7.655, 24.565], [7.805, 2.79, 18.628], [6.687, 9.322, 18.987], [8.134, 0.655, 24.525], [5.655, 7.539, 19.362], [4.17, 2.404, 24.136], [7.36, 0.737, 20.892], [2.919, 5.901, 22.545], [9.54, 7.906, 20.043], [1.507, 4.152, 23.029], [2.925, 9.415, 22.546], [4.118, 0.629, 17.274], [5.651, 9.407, 22.755], [8.359, 2.565, 20.54], [2.129, 2.495, 19.009], [2.876, 4.156, 24.502], [9.428, 2.4, 24.146], [0.391, 5.901, 22.746], [1.719, 7.547, 20.71], [8.131, 7.655, 24.52], [6.761, 4.155, 23.045], [0.073, 4.151, 24.564], [5.176, 2.218, 19.2], [2.923, 2.402, 22.545], [1.807, 0.554, 20.843], [2.877, 7.656, 24.497], [10.261, 2.157, 20.158], [8.207, 9.474, 20.281], [10.445, 2.762, 11.548], [9.425, 5.9, 24.145], [9.336, 0.096, 15.933], [8.13, 4.154, 24.519], [8.18, 9.412, 22.564], [0.499, 4.02, 19.389], [0.077, 0.652, 24.566], [4.284, 7.604, 20.803], [6.765, 0.656, 23.049], [4.19, 8.631, 15.753], [5.65, 2.405, 22.756], [6.76, 7.656, 23.046], [1.839, 5.592, 18.891], [2.496, 0.839, 11.885], [8.432, 1.505, 17.287], [10.178, 8.103, 17.141], [0.905, 2.405, 15.906], [3.328, 6.744, 15.74], [6.764, 0.731, 17.295], [5.745, 3.868, 17.086], [4.456, 8.82, 13.706], [0.335, 5.802, 14.016], [2.373, 7.551, 17.222], [3.894, 0.227, 14.253], [0.74, 1.715, 13.914], [9.898, 5.731, 18.786], [4.55, 5.892, 18.875], [5.34, 0.388, 18.581], [3.845, 4.96, 12.222], [7.456, 4.824, 15.241], [4.446, 2.498, 12.673], [9.259, 0.167, 18.835], [2.687, 2.716, 15.087], [7.046, 5.994, 18.95], [10.397, 2.569, 17.664], [1.456, 0.726, 16.971], [3.03, 1.638, 13.548], [10.282, 9.006, 15.585], [5.069, 6.078, 16.032], [10.331, 4.089, 15.276]]}, "structure_after_r2SCAN": {"cell_angstrom": [10.5, 10.5, 30.0], "elements": "O O O Si O Si O Si O O O Si Si O Si O Si O O Si O O O Si Si O O O Si Si O Si O Si O Si O Si O Si O O Si O Si O O O O Si O O O O O O O O O O Si O Si O Si O O O O O Si O Hf Hf O Hf O O O O O O Hf O Hf Hf O Hf O Hf O O O O O Hf Hf Hf O O Hf O Hf O O O O Hf Hf O O O Hf O O O Hf O O Hf O O O Hf O O O O O O Hf O Hf O O O Hf O O Hf O O Hf O O Nb O Sn Nb O O Sn Nb O O O O O Nb O O O O O O O O Nb Nb O O", "tags": "111010011010001111101001000000111001010101100100101101010011110010001110222112122122121111221112111212121121212122121122212221212111212212121221111111111111111111111111111", "positions_angstrom": [[2.608, 5.983, 10.178], [5.318, 4.132, 14.458], [4.535, 0.342, 10.022], [3.048, 6.274, 8.664], [5.835, 5.772, 10.01], [3.704, 4.766, 6.198], [3.866, 1.414, 7.709], [5.202, 4.009, 12.865], [1.984, 9.308, 15.313], [5.513, 8.206, 5.584], [8.985, 2.702, 13.572], [8.765, 9.824, 6.516], [5.03, 0.634, 8.526], [2.208, 0.648, 5.76], [3.366, 10.19, 10.945], [10.551, 7.564, 14.396], [5.623, 7.185, 9.209], [6.357, 8.327, 12.997], [8.484, 1.359, 10.055], [8.962, 6.721, 6.708], [7.769, 6.747, 11.474], [8.94, 5.704, 7.987], [10.147, 10.12, 5.672], [6.205, 4.64, 15.73], [7.987, 1.631, 8.503], [7.657, 6.452, 5.737], [0.04, 3.918, 9.144], [5.44, 9.821, 7.634], [5.764, 9.775, 6.027], [8.961, 4.293, 8.784], [3.891, 8.999, 11.85], [7.057, 8.22, 11.546], [1.06, 1.487, 9.389], [3.611, 1.467, 6.108], [2.461, 5.691, 5.595], [9.025, 3.894, 14.712], [8.666, 0.412, 7.706], [10.197, 1.944, 12.843], [1.766, 6.825, 7.842], [0.989, 10.359, 9.272], [6.324, 6.992, 7.781], [8.134, 4.447, 10.142], [2.622, 4.927, 11.366], [6.371, 1.542, 8.576], [6.106, 6.777, 6.176], [9.738, 0.51, 12.292], [8.414, 3.063, 7.854], [5.112, 5.533, 5.772], [2.214, 9.634, 9.995], [1.471, 6.856, 6.233], [6.171, 8.332, 10.181], [10.136, 9.825, 9.954], [4.819, 0.511, 5.432], [1.517, 5.375, 12.484], [8.879, 8.308, 7.112], [6.58, 4.43, 12.17], [3.632, 4.993, 7.819], [3.628, 3.132, 5.786], [2.103, 5.617, 15.473], [3.547, 7.089, 13.94], [9.059, 10.568, 10.888], [8.017, 9.477, 11.379], [1.202, 9.896, 6.178], [1.726, 8.403, 5.699], [7.097, 5.362, 10.96], [1.096, 9.805, 7.783], [4.09, 7.516, 8.862], [7.354, 10.024, 5.7], [8.778, 2.717, 15.969], [2.293, 3.518, 10.624], [0.857, 2.913, 10.138], [10.402, 6.494, 5.966], [4.842, 9.412, 24.145], [10.099, 9.407, 24.158], [5.988, 0.659, 24.579], [3.605, 9.281, 20.429], [2.424, 4.148, 20.976], [1.062, 2.407, 22.761], [2.207, 9.469, 18.843], [6.314, 5.911, 22.76], [5.985, 4.161, 24.575], [4.792, 9.013, 18.622], [4.838, 5.908, 24.145], [8.844, 2.407, 22.574], [3.319, 9.622, 16.956], [2.18, 0.659, 23.043], [7.633, 4.161, 20.868], [1.274, 7.335, 18.833], [9.505, 5.179, 13.637], [9.098, 6.044, 20.328], [1.065, 9.408, 22.762], [8.84, 5.91, 22.574], [4.924, 0.345, 20.409], [10.141, 4.359, 20.767], [4.942, 4.093, 20.556], [2.174, 7.657, 23.039], [6.424, 4.206, 19.048], [4.01, 2.291, 20.471], [7.684, 7.682, 20.91], [3.548, 0.663, 24.518], [1.347, 0.906, 18.968], [0.742, 7.653, 24.573], [3.777, 5.786, 20.432], [5.984, 7.659, 24.576], [8.316, 2.821, 18.671], [7.259, 9.336, 19.015], [8.803, 0.659, 24.536], [6.253, 7.539, 19.367], [4.839, 2.408, 24.147], [7.973, 0.746, 20.921], [3.587, 5.905, 22.556], [10.14, 7.92, 20.079], [2.176, 4.157, 23.04], [3.593, 9.42, 22.558], [4.658, 0.608, 17.254], [6.32, 9.412, 22.766], [8.976, 2.573, 20.557], [2.715, 2.501, 18.988], [3.545, 4.16, 24.514], [10.096, 2.404, 24.157], [1.06, 5.906, 22.757], [2.34, 7.56, 20.725], [8.799, 7.659, 24.531], [7.43, 4.159, 23.056], [0.741, 4.156, 24.575], [5.744, 2.195, 19.2], [3.592, 2.406, 22.557], [2.421, 0.577, 20.847], [3.545, 7.661, 24.508], [10.875, 2.181, 20.176], [8.794, 9.484, 20.297], [10.592, 2.811, 11.551], [10.094, 5.905, 24.156], [9.906, 0.245, 15.975], [8.798, 4.158, 24.53], [8.848, 9.416, 22.575], [1.118, 4.038, 19.397], [0.746, 0.656, 24.578], [4.902, 7.622, 20.809], [7.434, 0.66, 23.06], [4.567, 8.564, 15.692], [6.319, 2.409, 22.767], [7.429, 7.66, 23.057], [2.439, 5.612, 18.927], [2.657, 0.825, 11.902], [8.939, 1.533, 17.323], [10.699, 8.224, 17.233], [1.222, 2.327, 15.849], [3.654, 6.678, 15.773], [7.313, 0.698, 17.305], [6.142, 3.834, 17.098], [4.579, 8.767, 13.654], [0.67, 5.78, 14.107], [2.832, 7.57, 17.262], [4.168, 0.188, 14.219], [0.987, 1.695, 13.866], [10.49, 5.751, 18.783], [5.152, 5.9, 18.892], [5.876, 0.363, 18.576], [4.005, 4.848, 12.184], [7.718, 4.783, 15.189], [4.765, 2.453, 12.643], [9.814, 0.208, 18.875], [2.972, 2.697, 15.011], [7.647, 5.985, 18.943], [10.911, 2.578, 17.683], [1.973, 0.734, 16.958], [3.325, 1.614, 13.499], [10.734, 9.049, 15.641], [5.407, 6.043, 16.058], [10.676, 4.058, 15.249]]}, "run_times": ["melt and quench of 2 cells with the learned potential PET-MAD, 64 runs (171 atoms): 3,361 to 6,929 s each on 4 vCPUs (AMD EPYC, Intel Xeon).", "r²SCAN relaxation, 128 runs (171 atoms): 155 to 892 s each on 16 vCPUs (AMD EPYC, Intel Xeon).", "HSE06 single point, 4 runs (171 atoms): 633 to 824 s each on 16 vCPUs (AMD EPYC, Intel Xeon)."]}